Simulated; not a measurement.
{"material": "amorphous SiO₂/largely crystalline HfO₂ with an oxide layer of Mg", "family": "dipole layers between amorphous silica and largely crystalline hafnia", "design": {"dopant": "Mg", "codopant": null, "share": 50}, "added_cations_1e14_per_cm2": {"Mg": 7.26}, "method": "Learned potentials made this structure. NEP89 quenched the two films, and PET-MAD relaxed them, and then, with every mass set to 25 u, melted the middle of the stack at 5000 K, held it at 3200 K for 4.5 ps, cooled it to 1400 K in 9 ps and then to 100 K, and relaxed it. r²SCAN at 500 eV (PAW, Γ point, dipole correction) then relaxed it for up to 12 steps, towards 0.12 eV/Å. Atoms tagged 0 stayed where the potentials put them, and those tagged 2 moved as one body. A threshold shift is the vacuum step of a blank, which is the same stack with a layer of HfO₂, less this stack's.", "check_against_measurements": "This method missed its check: for six elements, differences between mean shifts were 0.32 V off, where 0.25 was allowed and predicting no change gives 0.44. That supports a large change's direction, and not its size. The other quantities are unchecked.", "limits": "There is no silicon channel, gate metal or fixed charge, and the layer was put at the interface by hand. The potentials have no explicit long-range electrostatics. PET-MAD's energies favour large dipoles more than r²SCAN's do, so it probably exaggerates differences between layers. The slab's free faces can set its gap.", "note": "This is one small glass. Its step scatters by about 0.8 V from glass to glass, so only the mean of many is a prediction. A state's shares are as the DFT code divides it among the atoms, and another division would give other shares.", "caution": "Some of these results are doubtful; see the notes after them.", "zero_of_the_shifts": "The blank only adds HfO₂ to HfO₂, which should shift nothing, yet its vacuum step lies 0.26 ± 0.05 V from that of the stack with no layer, for an unknown cause. So the zero of these shifts is unsure by about that much, and those from the blank were mostly more negative than the measured ones.", "threshold_shift_of_all_cells_V": {"mean": -0.404, "standard_error": 0.085, "cells": 128, "mean_from_the_stack_with_no_layer": -0.139}, "r2SCAN": {"vacuum_step_hafnia_less_silica_eV": -1.031, "slab_gap_eV": 4.337, "highest_filled_state_shares": {"O": 0.95, "Si": 0.0, "Hf": 0.05, "Mg": 0.0}, "lowest_empty_state_shares": {"O": 0.48, "Si": 0.01, "Hf": 0.47, "Mg": 0.03}, "threshold_shift_V": -0.071, "largest_force_left_eV_per_angstrom": 0.039, "dopants": {"Mg": {"effective_coordination_number": 4.18, "oxygen_bond_angstrom": 2.006, "share_of_its_oxygens_on_Si": 0.55, "share_of_its_oxygens_on_Hf": 0.69}}, "Si_O_Si_bridges": 39, "oxygens_on_one_Si": 18, "O_O_bonds": 0}, "structure_from_the_learned_potentials": {"cell_angstrom": [10.5, 10.5, 28.0], "elements": "O Si O Si O O Si Si O Si O Si O O O O Si O O O O Si Si O O O Si O O O O O Si O O O O Si O O O O Si O O Si Si Si O O O Si O O Si O O O O O O Si Si O O O O O Si Si Si Si O O O O O Hf O Hf O Hf O O O O Hf O O O Hf O O O Hf Hf O O O O O Hf O O O Hf O O O O O Hf Hf Hf Hf Hf Hf O O Hf O O O O Hf Hf O Hf O O Hf O Hf O O O O Hf Hf Hf O O O O O Mg O O Mg O Mg O O O Mg Mg Mg Mg Mg O", "tags": "1100011110000011101010000110011010101000100101000000110010011111111111001212111211112212122112111112212212221221121221222122121222221111221212111111111111111111", "positions_angstrom": [[1.386, 5.602, 14.438], [6.7, 3.593, 11.005], [5.775, 4.204, 5.525], [0.482, 7.724, 6.168], [7.397, 4.171, 7.535], [2.877, 3.627, 9.952], [5.468, 8.906, 11.05], [1.926, 6.838, 13.441], [5.669, 9.037, 12.644], [7.151, 4.893, 6.088], [1.87, 5.605, 8.404], [2.647, 4.184, 8.414], [4.549, 8.046, 6.426], [10.038, 4.964, 7.4], [6.814, 2.598, 9.622], [7.663, 3.421, 12.301], [6.49, 6.536, 9.741], [0.224, 9.252, 5.624], [7.777, 7.506, 9.452], [6.677, 8.81, 7.539], [7.037, 1.144, 13.403], [1.114, 0.074, 6.077], [10.056, 5.0, 5.769], [2.691, 8.866, 8.329], [0.391, 0.531, 7.445], [1.294, 6.599, 11.952], [1.979, 3.256, 11.345], [0.072, 7.45, 7.744], [1.223, 1.496, 5.295], [10.202, 6.0, 9.892], [3.329, 3.079, 15.696], [8.544, 4.627, 5.264], [2.924, 9.95, 9.539], [0.797, 4.043, 5.288], [1.511, 1.746, 11.251], [3.434, 2.932, 5.58], [6.592, 9.707, 10.075], [5.918, 7.465, 7.057], [4.088, 4.281, 7.679], [10.306, 6.548, 5.286], [1.126, 8.09, 14.13], [8.363, 1.619, 7.63], [0.286, 5.98, 8.424], [0.629, 4.137, 11.415], [2.669, 10.062, 6.13], [8.439, 6.28, 13.542], [9.507, 0.617, 8.252], [7.537, 9.067, 8.885], [5.611, 6.534, 8.35], [2.092, 7.518, 6.116], [8.942, 9.605, 8.357], [4.738, 3.371, 6.482], [10.2, 0.002, 12.161], [9.902, 1.11, 9.746], [7.131, 2.637, 8.019], [1.788, 3.089, 7.542], [9.237, 5.774, 12.234], [5.706, 2.26, 7.253], [6.842, 6.506, 6.12], [8.984, 5.412, 14.846], [3.519, 0.85, 9.077], [0.458, 0.538, 10.894], [7.416, 2.618, 13.767], [6.823, 5.068, 10.336], [4.313, 1.126, 14.249], [3.987, 9.355, 10.639], [5.574, 7.296, 10.825], [1.45, 9.94, 10.222], [3.161, 1.433, 15.313], [0.096, 5.66, 11.407], [1.808, 2.898, 5.904], [3.081, 8.616, 6.764], [3.512, 6.985, 13.382], [1.999, 9.115, 22.732], [0.254, 8.806, 18.577], [5.499, 9.113, 22.728], [5.512, 5.552, 19.098], [1.898, 9.422, 17.551], [7.227, 0.1, 17.072], [3.75, 2.716, 22.294], [1.848, 5.628, 18.971], [5.33, 4.265, 16.317], [9.174, 7.55, 17.041], [0.076, 5.352, 17.009], [3.752, 4.185, 20.903], [7.251, 4.184, 20.912], [10.467, 6.917, 15.466], [2.008, 6.672, 22.676], [5.294, 6.036, 15.509], [0.248, 4.188, 20.915], [7.248, 2.711, 22.298], [2.025, 2.709, 18.464], [5.384, 0.233, 18.982], [8.998, 6.671, 22.683], [5.327, 7.342, 14.05], [9.163, 9.623, 17.235], [7.239, 4.769, 17.028], [3.684, 5.03, 17.252], [3.736, 8.428, 17.877], [2.002, 3.864, 22.724], [7.253, 1.459, 20.712], [7.216, 6.249, 18.491], [3.757, 6.713, 20.718], [0.241, 1.462, 20.717], [5.48, 8.957, 15.324], [5.502, 5.302, 21.2], [0.246, 9.434, 20.918], [7.252, 6.712, 20.721], [3.415, 0.534, 16.731], [3.748, 9.433, 20.911], [8.997, 3.863, 22.732], [9.095, 3.961, 16.344], [3.742, 1.593, 18.618], [3.75, 7.964, 22.305], [1.889, 4.265, 17.284], [0.249, 7.967, 22.311], [8.999, 5.304, 21.208], [2.283, 0.142, 19.112], [5.5, 1.42, 22.664], [7.249, 7.964, 22.308], [3.748, 1.458, 20.712], [8.893, 0.271, 19.047], [7.251, 9.431, 20.914], [5.5, 6.669, 22.677], [0.171, 6.805, 18.563], [0.247, 2.716, 22.302], [8.7, 2.668, 14.806], [5.5, 0.047, 21.195], [0.251, 6.714, 20.726], [8.997, 9.115, 22.736], [1.997, 0.051, 21.201], [5.496, 3.861, 22.725], [7.254, 1.491, 18.506], [1.381, 7.544, 16.819], [8.838, 2.613, 17.871], [6.68, 8.059, 18.013], [1.997, 1.424, 22.669], [8.997, 0.051, 21.202], [5.448, 9.335, 17.307], [2.002, 5.304, 21.202], [9.036, 5.672, 19.124], [8.995, 1.42, 22.675], [6.88, 6.36, 13.284], [0.424, 0.371, 17.14], [2.803, 3.496, 12.71], [4.566, 2.21, 9.765], [9.481, 10.007, 15.328], [6.109, 3.392, 14.524], [10.423, 1.276, 15.392], [9.084, 7.684, 14.023], [5.793, 10.41, 13.988], [1.716, 1.346, 14.64], [5.226, 3.077, 11.42], [5.447, 2.591, 17.869], [1.679, 3.54, 14.338], [4.593, 2.818, 13.243], [0.154, 1.556, 18.714], [10.051, 9.315, 13.573], [3.764, 6.5, 18.648], [0.515, 3.214, 15.989]]}, "structure_after_r2SCAN": {"cell_angstrom": [10.5, 10.5, 28.0], "elements": "O Si O Si O O Si Si O Si O Si O O O O Si O O O O Si Si O O O Si O O O O O Si O O O O Si O O O O Si O O Si Si Si O O O Si O O Si O O O O O O Si Si O O O O O Si Si Si Si O O O O O Hf O Hf O Hf O O O O Hf O O O Hf O O O Hf Hf O O O O O Hf O O O Hf O O O O O Hf Hf Hf Hf Hf Hf O O Hf O O O O Hf Hf O Hf O O Hf O Hf O O O O Hf Hf Hf O O O O O Mg O O Mg O Mg O O O Mg Mg Mg Mg Mg O", "tags": "1100011110000011101010000110011010101000100101000000110010011111111111001212111211112212122112111112212212221221121221222122121222221111221212111111111111111111", "positions_angstrom": [[1.307, 5.824, 14.438], [6.669, 3.643, 10.975], [5.775, 4.204, 5.525], [0.482, 7.724, 6.168], [7.397, 4.171, 7.535], [2.863, 3.689, 9.954], [5.444, 9.01, 10.998], [1.851, 7.013, 13.398], [5.659, 9.203, 12.579], [7.151, 4.893, 6.088], [1.87, 5.605, 8.404], [2.647, 4.184, 8.414], [4.549, 8.046, 6.426], [10.038, 4.964, 7.4], [6.828, 2.626, 9.623], [7.624, 3.553, 12.278], [6.449, 6.587, 9.753], [0.224, 9.252, 5.624], [7.758, 7.53, 9.485], [6.677, 8.81, 7.539], [6.954, 1.338, 13.428], [1.114, 0.074, 6.077], [10.056, 5.0, 5.769], [2.691, 8.866, 8.329], [0.391, 0.531, 7.445], [1.254, 6.665, 11.912], [1.946, 3.371, 11.33], [0.072, 7.45, 7.744], [1.223, 1.496, 5.295], [10.167, 6.0, 9.871], [3.246, 3.356, 15.552], [8.544, 4.627, 5.264], [2.893, 10.013, 9.485], [0.797, 4.043, 5.288], [1.558, 1.844, 11.199], [3.434, 2.932, 5.58], [6.594, 9.771, 10.034], [5.918, 7.465, 7.057], [4.088, 4.281, 7.679], [10.306, 6.548, 5.286], [1.016, 8.289, 13.98], [8.363, 1.619, 7.63], [0.286, 5.98, 8.424], [0.554, 4.192, 11.458], [2.669, 10.062, 6.13], [8.319, 6.486, 13.429], [9.507, 0.617, 8.252], [7.537, 9.067, 8.885], [5.611, 6.534, 8.35], [2.092, 7.518, 6.116], [8.942, 9.605, 8.357], [4.738, 3.371, 6.482], [10.18, 0.232, 12.126], [9.912, 1.195, 9.704], [7.131, 2.637, 8.019], [1.788, 3.089, 7.542], [9.166, 5.902, 12.185], [5.706, 2.26, 7.253], [6.842, 6.506, 6.12], [8.859, 5.674, 14.758], [3.469, 0.904, 8.972], [0.476, 0.664, 10.851], [7.331, 2.816, 13.758], [6.764, 5.12, 10.327], [4.184, 1.357, 14.126], [3.973, 9.5, 10.61], [5.506, 7.401, 10.776], [1.429, 10.024, 10.192], [3.042, 1.722, 15.182], [0.039, 5.73, 11.4], [1.808, 2.898, 5.904], [3.081, 8.616, 6.764], [3.44, 7.17, 13.376], [1.837, 9.529, 22.571], [0.082, 9.151, 18.44], [5.338, 9.527, 22.567], [5.366, 5.976, 18.91], [1.72, 9.79, 17.417], [7.078, 0.503, 16.898], [3.588, 3.129, 22.133], [1.714, 6.005, 18.809], [5.238, 4.57, 16.254], [9.003, 7.85, 16.917], [-0.072, 5.681, 16.894], [3.59, 4.599, 20.742], [7.09, 4.598, 20.751], [10.309, 7.227, 15.365], [1.846, 7.086, 22.515], [5.355, 6.406, 15.555], [0.087, 4.602, 20.754], [7.087, 3.125, 22.137], [1.901, 3.108, 18.312], [5.239, 0.621, 18.834], [8.837, 7.085, 22.522], [5.258, 7.58, 14.015], [8.968, 9.932, 17.129], [7.147, 5.049, 16.953], [3.552, 5.392, 17.054], [3.583, 8.809, 17.749], [1.841, 4.278, 22.563], [7.092, 1.872, 20.551], [7.083, 6.646, 18.302], [3.596, 7.127, 20.556], [0.08, 1.876, 20.556], [5.341, 9.233, 15.233], [5.34, 5.716, 21.039], [0.085, 9.847, 20.757], [7.091, 7.125, 20.56], [3.275, 0.853, 16.605], [3.586, 9.847, 20.75], [8.836, 4.276, 22.571], [8.99, 4.266, 16.266], [3.577, 1.968, 18.47], [3.589, 8.378, 22.143], [1.76, 4.643, 17.104], [0.087, 8.38, 22.15], [8.838, 5.717, 21.046], [2.118, 0.526, 18.957], [5.339, 1.833, 22.503], [7.088, 8.377, 22.147], [3.587, 1.872, 20.551], [8.713, 0.61, 18.908], [7.09, 9.844, 20.752], [5.339, 7.083, 22.516], [0.019, 7.153, 18.432], [0.086, 3.129, 22.141], [8.616, 2.893, 14.778], [5.339, 0.461, 21.034], [0.09, 7.128, 20.565], [8.836, 9.528, 22.575], [1.836, 0.464, 21.04], [5.335, 4.275, 22.563], [7.109, 1.857, 18.368], [1.215, 7.899, 16.682], [8.732, 2.96, 17.811], [6.612, 8.508, 17.889], [1.836, 1.837, 22.507], [8.836, 0.465, 21.04], [5.299, 9.707, 17.19], [1.841, 5.718, 21.041], [8.873, 6.047, 18.978], [8.834, 1.834, 22.514], [6.757, 6.535, 13.177], [0.24, 0.728, 17.03], [2.764, 3.706, 12.666], [4.538, 2.193, 9.775], [9.424, 10.191, 15.234], [6.034, 3.644, 14.475], [10.288, 1.55, 15.262], [8.942, 7.915, 13.853], [5.648, 10.629, 13.884], [1.589, 1.634, 14.523], [5.198, 3.118, 11.382], [5.304, 2.972, 17.753], [1.55, 3.786, 14.231], [4.534, 3.062, 13.207], [-0.009, 1.962, 18.556], [9.944, 9.52, 13.473], [3.612, 6.879, 18.47], [0.404, 3.513, 15.889]]}, "notes_on_the_results": {"known_limit": "The melt's height was fixed by an assumed volume for each oxide, mostly near its crystal's, so the added thickness largely repeats that input, and says little about which volumes suit a glass. Also, the blank's own HfO₂ opens about two Si–O–Si bridges a cell, and leaves about four more oxygens on one Si, so a gain in bridges against the blank needn't mean that a layer makes any. "}, "run_times": ["melt and quench of 2 cells with the learned potential PET-MAD, 64 runs (160 atoms): 1,959 to 4,689 s each on 4 vCPUs (AMD EPYC, Intel Xeon).", "r²SCAN relaxation, 128 runs (160 atoms): 95 to 532 s each on 16 vCPUs (AMD EPYC, Intel Xeon).", "HSE06 single point, 4 runs (160 atoms): 400 to 609 s each on 16 vCPUs (AMD EPYC, Intel Xeon)."]}